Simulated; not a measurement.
{"property": "core-level binding energies and their shifts (XPS)", "surface": "bare CoSi₂(111), ending in a Si–Co–Si trilayer", "species": "HCOOH (formic acid), after a reaction on the surface. It is split into OH (bonded to the surface's Si) and CHO (bonded to the surface's Co and Si). Within the adsorbate 1 C–O bond opened.", "structure_from": "r²SCAN+rVV10 in our DFT code relaxed it, after a search with a learned potential. That search was for the whole adsorbate and met this product on the way, so other products may lie lower, and the barrier to it wasn't calculated. In that functional it lies at -1.87 eV from the clean slab and the free adsorbate.", "series": ["Core levels of the products of the adsorption of the carboxylic acids, RCOOH, on bare CoSi₂(111), ending in a Si–Co–Si trilayer, changing the group R", "Core levels of the products of the adsorption of HCOOH on bare silicides and aluminides, changing the compound"], "slab": "The slab was cut from the bulk crystal, with 3 Si–Co–Si trilayers. The lowest is held at the bulk's places. Here its cell has 54 Si, 27 Co, 2 O, C and 2 H in all, on 1.10 nm², which makes 0.91 of the added species per nm².", "definition": "A binding energy is the energy that takes one electron out of that atom's core shell, with the other electrons relaxed and the nuclei held, as in the main line of an X-ray photoelectron spectrum (XPS). It counts from the Fermi level. For a shift from a gas, the clean face's work function is added. A shift is this line less the other, so that a positive one is a higher binding energy. Its initial-state part is the change in the depth of the shell's Kohn–Sham level without a hole, and its final-state part is the rest, which is negative where the hole is better screened. Satellites, multiplets and vibrations are left out.", "method": "Plane-wave PAW DFT in VASP 6.6.1, in r²SCAN, RPBE and PBEsol, all on that one structure, with a cutoff of 450 eV, real-space projectors, Gaussian smearing of 0.15 eV, a shifted 3×3 mesh, and the Coulomb kernel cut off across the vacuum. The PAW files are Si_GW, Co, O, C and H. Each energy is the difference of two self-consistent total energies, with and without the hole (ΔSCF). The hole is spherical and has no spin, and the rest of the core is frozen. The runs have no spin. The electron goes to the Fermi level. Our own classical correction, for a charge and its mirror image with the calculated dipole, takes out the repulsion of the hole's periodic images. Charges are Bader's, from critic2, and count the hole's own. They're only a rough guide to a shift, since a hole makes its atom's basin swell, and the border between two atoms of one element moves easily. So a species' gain of Bader electrons overstates what the hole draws from the slab, most of all where its atom is bonded to the surface. A bond here is a distance within about 0.4 Å of the sum of two covalent radii.", "scale": "The calculation gives only differences, so each functional is made to match one measured line of each element, which no shift depends on: O 1s at 539.9 eV in H2O gas (as given by Ozaki et al., 2016); C 1s at 290.84 eV in CH4 gas (as given by Wang and Chong, 2025); Co 2p3/2 at 778.06 eV from the Fermi level in CoTe₂ (as given by Shelke et al., 2025); Si 2p3/2 at 107.1 eV in SiH4 gas (our estimate from the 107.3 eV that Ozaki et al., 2016 give for Si 2p, which we take for the doublet's centre).", "known_errors": "Our lab check was on faces of metals, clean and with atoms or small molecules. r²SCAN missed 19 measured shifts of the substrate's own top atoms by 0.07 eV on average, or 20% of their mean size (RPBE by 0.06 eV and PBEsol by 0.06 eV), and by 0.1 at most, and had the right sign in 15 of the 15 of 0.2 eV or more. It missed 34 binding energies by 0.20 eV on average, or 0.05% (RPBE by 0.26 eV and PBEsol by 0.27 eV), and by 0.7 at most. In a change of those from one species or surface to another it missed by 0.29 eV, or 23% of the changes' mean size. That met our own marks. It had no case like this one, with such a species on this sort of substrate, so these values' errors may be larger. The scale of Co is set in a metallic crystal, and carries over to other materials less well. On such scales r²SCAN's binding energies of gases were off from measurements by -0.1 to +0.1 eV for Sn, -1.2 to -0.3 eV for Ti, -1.1 to -0.3 eV for Cr, +0.3 to +0.4 eV for Fe and +0.2 to +0.9 eV for Co (at most 0.3%), and no other element was tested. A distance between such a line and another element's has that error too, and shifts between like compounds should be surer. On the molecules by which we chose the PAW files, r²SCAN's shifts differed on average from those of all-electron PySCF, whose whole core relaxes, by 0.03 eV for O (2%; 8 molecules; 0.05 eV in the final-state part alone), 0.05 eV for C (1%; 10 molecules; 0.03 eV in the final-state part alone), 0.04 eV for Co (5%; 2 molecules; 0.17 eV in the final-state part alone) and 0.18 eV for Si (7%; 6 molecules; 0.11 eV in the final-state part alone). In tests on Al, Cu or Ru, a line moved by 0.02 eV on average and 0.07 at most with the holes twice as far apart, at the same coverage (6 holes, in PBEsol); by 0.01 eV on average and 0.02 at most with a finer k-mesh (6 holes, in PBEsol); by 0.04 eV on average and 0.14 at most with a cutoff of 600 eV and exact projectors (6 holes, in r²SCAN). At the top of a tall species the holes' distance moved one by 0.11 eV. No thicker slab of a metal was tested. No shift of a surface species from a free molecule was checked against measurements, and such a one also has the error of the face's vacuum level. The lines are for this coverage, and include the field of the species in the other cells. In three PBEsol tests outside metals, a quarter of the coverage moved a line by 0.14 to 0.37 eV, or 14 to 27% of the species' change to the vacuum level. A line also depends on its structure: bonds 0.02 Å shorter moved one molecule's Hf 4f by 0.22 eV.", "substrate": {"about": "Its own lines are of a hole in a supercell of 81 atoms of the bulk crystal, at the slab's calculated lattice. The scales' crystals have lattices of their own, so even a pure metal's line can differ a little from the one that sets its scale.", "binding_energy_eV": {"Co 2p3/2": {"r²SCAN": 778.54, "RPBE": 778.61, "PBEsol": 778.59}, "Si 2p3/2": {"r²SCAN": 99.39, "RPBE": 99.5, "PBEsol": 99.58}}, "clean_face's_work_function_eV": {"r²SCAN": 5.29, "RPBE": 5.06, "PBEsol": 5.2}, "work_function_with_the_species_in_r²SCAN_eV": 4.99}, "lines": [{"line": "O 1s", "atom": "O1", "which_is": "O in CHO, bonded to C, and to Si of the surface", "atoms_like_it_with_itself": 1, "bond_lengths_ang": {"C": [1.31], "surface Si": [1.77]}, "height_over_the_clean_face's_outermost_heavy_atom_ang": 1.6, "binding_energy_eV": {"r²SCAN": 531.72, "RPBE": 531.71, "PBEsol": 531.84}, "shifts": [{"from": "free HCOOH's O bonded to C", "eV": {"r²SCAN": -1.87, "RPBE": -2.03, "PBEsol": -1.93}, "initial-state_part_in_r²SCAN_eV": 2.19, "final-state_part_in_r²SCAN_eV": -4.06}], "in_r²SCAN": {"bader_charge_without_and_with_the_hole_e": [-1.31, -0.83], "species'_gain_of_bader_electrons_with_the_hole": 0.75, "correction_for_the_hole's_images_already_included_eV": -0.01}}, {"line": "C 1s", "atom": "C2", "which_is": "C in CHO, bonded to H and O, and to Co of the surface", "atoms_like_it_with_itself": 1, "bond_lengths_ang": {"H": [1.09], "O": [1.31], "surface Co": [1.84]}, "height_over_the_clean_face's_outermost_heavy_atom_ang": 1.3, "binding_energy_eV": {"r²SCAN": 284.86, "RPBE": 284.81, "PBEsol": 284.97}, "shifts": [{"from": "free HCOOH's C bonded to H and 2 O", "eV": {"r²SCAN": -5.57, "RPBE": -5.56, "PBEsol": -5.42}, "initial-state_part_in_r²SCAN_eV": -0.18, "final-state_part_in_r²SCAN_eV": -5.39}], "in_r²SCAN": {"bader_charge_without_and_with_the_hole_e": [0.48, -0.38], "species'_gain_of_bader_electrons_with_the_hole": 1.11, "correction_for_the_hole's_images_already_included_eV": 0.0}}, {"line": "O 1s", "atom": "O3", "which_is": "O in OH, bonded to H, and to Si of the surface", "atoms_like_it_with_itself": 1, "bond_lengths_ang": {"H": [0.96], "surface Si": [1.66]}, "height_over_the_clean_face's_outermost_heavy_atom_ang": 1.7, "binding_energy_eV": {"r²SCAN": 531.25, "RPBE": 531.25, "PBEsol": 531.33}, "shifts": [{"from": "free HCOOH's O bonded to H and C", "eV": {"r²SCAN": -4.21, "RPBE": -4.34, "PBEsol": -4.24}, "initial-state_part_in_r²SCAN_eV": -0.76, "final-state_part_in_r²SCAN_eV": -3.45}], "in_r²SCAN": {"bader_charge_without_and_with_the_hole_e": [-1.43, -0.91], "species'_gain_of_bader_electrons_with_the_hole": 0.39, "correction_for_the_hole's_images_already_included_eV": -0.02}}, {"line": "Co 2p3/2", "atom": "Co4", "which_is": "surface Co bonded to 7 Si, and to C of the species", "atoms_like_it_with_itself": 1, "bond_lengths_ang": {"Si": "2.27 to 2.41", "species C": [1.84]}, "height_over_the_clean_face's_outermost_heavy_atom_ang": -0.5, "binding_energy_eV": {"r²SCAN": 778.97, "RPBE": 779.0, "PBEsol": 778.98}, "shifts": [{"from": "the substrate's own line", "eV": {"r²SCAN": 0.43, "RPBE": 0.39, "PBEsol": 0.39}, "initial-state_part_in_r²SCAN_eV": 0.46, "final-state_part_in_r²SCAN_eV": -0.03}], "in_r²SCAN": {"bader_charge_without_and_with_the_hole_e": [-0.87, -0.66], "correction_for_the_hole's_images_already_included_eV": 0.0}}, {"line": "Si 2p3/2", "atom": "Si5", "which_is": "surface Si bonded to 3 Co and 2 Si, and to O of the species", "atoms_like_it_with_itself": 1, "bond_lengths_ang": {"Co": [2.27, 2.3, 2.31], "Si": [2.56, 2.61], "species O": [1.66]}, "height_over_the_clean_face's_outermost_heavy_atom_ang": 0.0, "binding_energy_eV": {"r²SCAN": 99.69, "RPBE": 99.76, "PBEsol": 99.83}, "shifts": [{"from": "the substrate's own line", "eV": {"r²SCAN": 0.3, "RPBE": 0.26, "PBEsol": 0.25}, "initial-state_part_in_r²SCAN_eV": 0.15, "final-state_part_in_r²SCAN_eV": 0.15}], "in_r²SCAN": {"bader_charge_without_and_with_the_hole_e": [1.29, 0.47], "correction_for_the_hole's_images_already_included_eV": 0.0}}, {"line": "Si 2p3/2", "atom": "Si6", "which_is": "surface Si bonded to 3 Co and 3 Si, and to O of the species", "atoms_like_it_with_itself": 1, "bond_lengths_ang": {"Co": [2.23, 2.24, 2.34], "Si": [2.55, 2.58, 2.6], "species O": [1.77]}, "height_over_the_clean_face's_outermost_heavy_atom_ang": -0.1, "binding_energy_eV": {"r²SCAN": 99.72, "RPBE": 99.78, "PBEsol": 99.85}, "shifts": [{"from": "the substrate's own line", "eV": {"r²SCAN": 0.33, "RPBE": 0.28, "PBEsol": 0.28}, "initial-state_part_in_r²SCAN_eV": 0.28, "final-state_part_in_r²SCAN_eV": 0.05}], "in_r²SCAN": {"bader_charge_without_and_with_the_hole_e": [1.13, 0.28], "correction_for_the_hole's_images_already_included_eV": 0.0}}], "agreement_of_the_functionals": {"shifts_whose_sign_they_agree_on": 6, "shifts_whose_sign_they_disagree_on": 0, "their_mean_span": "0.10 eV, or 5% of the shifts' mean size"}, "clean_face's_top_atoms'_binding_energies_in_r²SCAN_eV": ["Si bonded to 3 Co and 3 Si, 0.0 Å deep: 98.54", "Co bonded to 7 Si, 0.7 Å deep: 778.24", "Si bonded to 4 Co and 3 Si, 1.4 Å deep: 99.23", "Si bonded to 4 Co, 2.9 Å deep: 99.33"], "structure": {"about": "In Å, with z along the outward normal. The atoms with lines are numbered, and the rest of the species and the slab's nearest atoms follow.", "cell_ang": [[11.259, 0.0, 0.0], [-5.629, 9.75, 0.0], [0.0, 0.0, 20.0]], "atoms": ["O1 0.00 0.00 0.00", "C2 1.09 0.65 -0.32", "O3 1.36 3.35 0.06", "Co4 1.40 0.91 -2.12", "Si5 1.39 3.11 -1.59", "Si6 -0.57 -0.26 -1.65", "H 1.40 4.28 0.33", "H 1.64 0.98 0.56", "Co -0.49 -2.37 -2.36", "Co -2.38 0.87 -2.33", "Si 3.31 -0.24 -1.59", "Co 3.28 4.14 -2.39", "Co -0.52 4.14 -2.39", "Si 3.26 1.95 -3.03", "Si -0.47 1.94 -3.00", "Si 1.38 -1.25 -3.05", "Si 1.38 0.90 -4.52", "Si -2.42 -1.31 -3.06", "Si 1.38 5.22 -3.05", "Si -2.35 -3.44 -1.69", "Si -0.54 6.31 -1.65"]}, "run_times": ["the ground state of a slab in VASP, in PBEsol and then RPBE and then r²SCAN (86 atoms): 1,264 s on 16 vCPUs (AMD EPYC).", "a core hole of a slab in VASP, in PBEsol and then RPBE and then r²SCAN, 6 runs (86 atoms): 846 to 1,524 s each on 16 vCPUs (AMD EPYC)."]}